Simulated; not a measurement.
{"series": "Ta adatoms on faces of Cu", "what_changes": "the face", "about": "These values are gathered from the members' own records, and the series may have further members that aren't given here. A pair of members is compared in the methods that have both. The methods disagree on it if two put it in opposite orders, each by more than any stated margin, and it's otherwise too close to tell if one is within that margin. Signs are counted likewise. A percentage is null where the mean size is within the margin. Agreement between methods doesn't show that they're right.", "quantities": [{"quantity": "barrier for hopping, in the easiest direction, in eV", "methods_and_checks": ["Plane-wave PAW in the DFT code. Sites and paths were searched on a learned potential that was corrected to each member's first method, and were converged in every semilocal one, while any hybrid's values are single points. A barrier for hopping is the highest saddle on the lowest route that was found from the adatom's lowest site to a copy of it, less that site's energy. On flat faces, mostly of metals, r²SCAN+rVV10's barriers have a median error of 26% against 87 measurements, which misses our mark of 20%."], "members": [{"member": "Cu(100)", "note": "Its own record lists a doubt.", "r²SCAN+rVV10": 0.738, "PBEsol": 0.803, "RPBE": 0.719}, {"member": "Cu(111)", "r²SCAN+rVV10": 0.027, "PBEsol": 0.05, "RPBE": 0.037}], "agreement": {"margin": 0.02, "all methods": {"on_each_member's_sign": {"agree": 2, "disagree": 0}, "on_each_pair's_order": {"agree": 1, "disagree": 0}}, "PBEsol against r²SCAN+rVV10": {"on_each_member's_sign": {"agree": 2, "disagree": 0}, "on_each_pair's_order": {"agree": 1, "disagree": 0}, "mean_difference": 0.044, "mean_absolute_difference_as_percent_of_the_mean_size": 11.5, "mean_absolute_difference_in_changes_between_members_as_percent_of_their_mean_size": 5.9}, "RPBE against r²SCAN+rVV10": {"on_each_member's_sign": {"agree": 2, "disagree": 0}, "on_each_pair's_order": {"agree": 1, "disagree": 0}, "mean_difference": -0.0045, "mean_absolute_difference_as_percent_of_the_mean_size": 3.8, "mean_absolute_difference_in_changes_between_members_as_percent_of_their_mean_size": 4.1}}}, {"quantity": "barrier for exchange with a surface atom, in eV", "methods_and_checks": ["Plane-wave PAW in the DFT code. Sites and paths were searched on a learned potential that was corrected to each member's first method, and were converged in every semilocal one, while any hybrid's values are single points. In an exchange the adatom takes a surface atom's place, and that atom becomes the adatom. On flat faces, mostly of metals, r²SCAN+rVV10's barriers have a median error of 26% against 87 measurements, which misses our mark of 20%."], "members": [{"member": "Cu(100)", "note": "Its own record lists a doubt.", "r²SCAN+rVV10": 0.62, "PBEsol": 0.568, "RPBE": 0.43}, {"member": "Cu(110)", "note": "Its own record lists a doubt, and the adatom is only metastable on the surface. A rearranged structure has an adsorption energy of -6.15 eV in r²SCAN+rVV10.", "r²SCAN+rVV10": 0.123, "PBEsol": 0.066, "RPBE": 0.047}], "agreement": {"margin": 0.02, "all methods": {"on_each_member's_sign": {"agree": 2, "disagree": 0}, "on_each_pair's_order": {"agree": 1, "disagree": 0}}, "PBEsol against r²SCAN+rVV10": {"on_each_member's_sign": {"agree": 2, "disagree": 0}, "on_each_pair's_order": {"agree": 1, "disagree": 0}, "mean_difference": -0.0545, "mean_absolute_difference_as_percent_of_the_mean_size": 14.7, "mean_absolute_difference_in_changes_between_members_as_percent_of_their_mean_size": 1.0}, "RPBE against r²SCAN+rVV10": {"on_each_member's_sign": {"agree": 2, "disagree": 0}, "on_each_pair's_order": {"agree": 1, "disagree": 0}, "mean_difference": -0.133, "mean_absolute_difference_as_percent_of_the_mean_size": 35.8, "mean_absolute_difference_in_changes_between_members_as_percent_of_their_mean_size": 22.9}}}, {"quantity": "adsorption energy, in eV", "methods_and_checks": ["Plane-wave PAW in the DFT code. Sites and paths were searched on a learned potential that was corrected to each member's first method, and were converged in every semilocal one, while any hybrid's values are single points. An adsorption energy is from the clean slab and the free atom, and is negative where the atom binds. Against 26 measured adsorption energies of metal atoms, nearly all on metals, r²SCAN+rVV10's median error is 26% (0.53 eV; always guessing the measured median gives 15%), and it binds too strongly in 21. That misses our mark of 10%."], "members": [{"member": "Cu(100)", "note": "Its own record lists a doubt.", "r²SCAN+rVV10": -4.597, "PBEsol": -5.259, "RPBE": -3.815}, {"member": "Cu(110)", "note": "Its own record lists a doubt, and the adatom is only metastable on the surface. A rearranged structure has an adsorption energy of -6.15 eV in r²SCAN+rVV10.", "r²SCAN+rVV10": -5.263, "PBEsol": -5.929, "RPBE": -4.44}, {"member": "Cu(111)", "r²SCAN+rVV10": -4.079, "PBEsol": -4.58, "RPBE": -3.331}], "agreement": {"margin": 0.02, "all methods": {"on_each_member's_sign": {"agree": 3, "disagree": 0}, "on_each_pair's_order": {"agree": 3, "disagree": 0}}, "PBEsol against r²SCAN+rVV10": {"on_each_member's_sign": {"agree": 3, "disagree": 0}, "on_each_pair's_order": {"agree": 3, "disagree": 0}, "mean_difference": -0.61, "mean_absolute_difference_as_percent_of_the_mean_size": 13.1, "mean_absolute_difference_in_changes_between_members_as_percent_of_their_mean_size": 13.9}, "RPBE against r²SCAN+rVV10": {"on_each_member's_sign": {"agree": 3, "disagree": 0}, "on_each_pair's_order": {"agree": 3, "disagree": 0}, "mean_difference": 0.784, "mean_absolute_difference_as_percent_of_the_mean_size": 16.9, "mean_absolute_difference_in_changes_between_members_as_percent_of_their_mean_size": 6.3}}}]}